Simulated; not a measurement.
{"formula": "GaV4S8", "space_group": "F-43m", "property": "magnetic order and moments", "units": {"net spin moment": "μB per formula unit", "spin moment of V": "μB"}, "notes": ["An atom's calculated moment is the spin within a sphere whose radius is about 0.4 of its shortest bond. That isn't what is measured: in an ionic crystal it leaves out part of the ion's spin, a tenth in one test. So no difference from a measured moment is worked out.", "The measured volume is a single paper's, mostly at room temperature, and other papers' can differ from it by 1 or 2%.", "A ground state's magnetic order is among collinear orders.", "A ground state's net spin moment is of the spins alone.", "A ground state's spin moment of V is of the spin within an atomic sphere.", "A hybrid's magnetic order is among a few collinear orders from r²SCAN's search.", "The starting structure is a measured one from the Crystallography Open Database, with 13 atoms in the primitive cell.", "The ground states with a U are in PBE+U (U = 2.4 eV on V).", "Each ground state has the lowest of a few collinear magnetic orders, which needn't be the real crystal's.", "A method without structure_from relaxed the crystal itself. Its time sums all of its runs on this crystal, with any search of magnetic orders. A method with structure_from starts from that ground state, whose runs its time leaves out, and so does one with relaxed_again_from, which then relaxes the crystal by its own method. Runs on elements and free atoms, which many crystals share, are mostly left out too. Machines differ, so like runs' times can differ severalfold. K-points are counted before symmetry."], "notes_on_several_methods": [{"methods": ["AM05", "BLYP", "PBE", "PBEsol in VASP 6.6.1", "revPBE", "RPBE", "BEEF-vdW", "optB86b-vdW", "optB88-vdW", "PBE+D3", "rev-vdW-DF2", "revPBE+D3", "rVV10, among collinear orders", "vdW-DF-cx", "vdW-DF2", "vdW-DF3-opt2", "LAK", "MS2", "r²SCAN", "r²SCAN+D3", "r²SCAN+D4", "r²SCAN+rVV10", "SCAN", "PBEsol with its own U and V"], "note": "The ground state's runs didn't search the filling of the open d or f shell, so a state of lower energy, perhaps with a gap, may have been missed."}], "calculated": {"the local density approximation": [{"method": "LDA", "program": "our DFT code", "values": {"magnetic order": "none", "net spin moment": 0.0, "spin moment of V": 0.0}, "volume_above_measured_percent": -7.3, "vCPU_hours": 0.22, "longest_run": "Our DFT code, LDA single point (26 atoms, 108 k-points, spin-polarised, light settings): 22 s on 4 vCPUs (AMD EPYC)"}], "GGAs": [{"method": "AM05", "program": "VASP 6.6.1", "qualified_as": {"magnetic order": "undecided"}, "values": {"magnetic order": "ferromagnetic", "net spin moment": 0.39, "spin moment of V": 0.09}, "volume_above_measured_percent": -4.3}, {"method": "BLYP", "program": "our DFT code", "values": {"magnetic order": "ferromagnetic", "net spin moment": 5.0, "spin moment of V": 1.09}, "volume_above_measured_percent": 9.6, "vCPU_hours": 1.1, "longest_run": "Our DFT code, BLYP single point (13 atoms, 8×8×8 k-mesh, spin-polarised): 35 s on 16 vCPUs (Intel Xeon)"}, {"method": "PBE", "program": "our DFT code", "values": {"magnetic order": "ferromagnetic", "net spin moment": 5.0, "spin moment of V": 1.06}, "volume_above_measured_percent": 2.1, "vCPU_hours": 1.1, "longest_run": "Our DFT code, PBE relaxation (13 atoms, 6×6×6 k-mesh, spin-polarised, 6 steps): 97 s on 16 vCPUs (Intel Xeon)"}, {"method": "PBEsol", "program": "our DFT code", "values": {"magnetic order": "none", "net spin moment": 0.0, "spin moment of V": 0.0}, "volume_above_measured_percent": -4.7, "vCPU_hours": 1.6, "longest_run": "Our DFT code, PBEsol relaxation (26 atoms, 96 k-points, spin-polarised, 6 steps): 63 s on 16 vCPUs (Intel Xeon)"}, {"method": "PBEsol", "program": "VASP 6.6.1", "qualified_as": {"magnetic order": "undecided"}, "values": {"magnetic order": "ferromagnetic", "net spin moment": 0.51, "spin moment of V": 0.11}, "volume_above_measured_percent": -4.6}, {"method": "revPBE", "program": "our DFT code", "values": {"magnetic order": "ferromagnetic", "net spin moment": 5.0, "spin moment of V": 1.09}, "volume_above_measured_percent": 4.9, "vCPU_hours": 0.71, "longest_run": "Our DFT code, revPBE relaxation (26 atoms, 96 k-points, spin-polarised, 5 steps): 41 s on 16 vCPUs (Intel Xeon)"}, {"method": "RPBE", "program": "our DFT code", "values": {"magnetic order": "ferromagnetic", "net spin moment": 5.0, "spin moment of V": 1.1}, "volume_above_measured_percent": 6.0, "vCPU_hours": 0.92, "longest_run": "Our DFT code, RPBE single point (13 atoms, 5×5×5 k-mesh, spin-polarised, light settings): 38 s on 4 vCPUs (AMD EPYC)"}], "GGAs with dispersion forces": [{"method": "BEEF-vdW", "program": "VASP 6.6.1", "values": {"magnetic order": "ferromagnetic", "net spin moment": 5.0, "spin moment of V": 1.12}, "volume_above_measured_percent": 3.5}, {"method": "optB86b-vdW", "program": "VASP 6.6.1", "qualified_as": {"magnetic order": "undecided"}, "values": {"magnetic order": "ferrimagnetic", "net spin moment": 0.99, "spin moment of V": 0.43}, "volume_above_measured_percent": -1.7, "notes_on_the_results": {"notes": ["Its ground state is ferrimagnetic by opposed spins, unequal in size or number, on sites that are all alike in the starting structure."]}}, {"method": "optB88-vdW", "program": "VASP 6.6.1", "values": {"magnetic order": "ferromagnetic", "net spin moment": 5.0, "spin moment of V": 1.08}, "volume_above_measured_percent": 1.8}, {"method": "PBE+D3", "program": "our DFT code", "values": {"magnetic order": "ferromagnetic", "net spin moment": 0.99, "spin moment of V": 0.57}, "volume_above_measured_percent": -3.9, "vCPU_hours": 2.8, "longest_run": "Our DFT code, PBE+D3 single point (13 atoms, 6×6×6 k-mesh, spin-polarised, light settings): 68 s on 16 vCPUs (Intel Xeon)"}, {"method": "rev-vdW-DF2", "program": "VASP 6.6.1", "qualified_as": {"magnetic order": "undecided"}, "values": {"magnetic order": "ferromagnetic", "net spin moment": 0.82, "spin moment of V": 0.18}, "volume_above_measured_percent": -1.9}, {"method": "revPBE+D3", "program": "our DFT code", "values": {"magnetic order": "ferromagnetic", "net spin moment": 0.99, "spin moment of V": 0.58}, "volume_above_measured_percent": -6.1, "vCPU_hours": 5.9, "longest_run": "Our DFT code, revPBE+D3 single point (26 atoms, 216 k-points, spin-polarised): 8.6 min on 16 vCPUs (AMD EPYC)"}, {"method": "rVV10, among collinear orders", "program": "VASP 6.6.1", "qualified_as": {"magnetic order": "undecided"}, "values": {"magnetic order": "ferromagnetic"}, "volume_above_measured_percent": 2.0}, {"method": "vdW-DF-cx", "program": "VASP 6.6.1", "qualified_as": {"magnetic order": "undecided"}, "values": {"magnetic order": "ferromagnetic", "net spin moment": 0.65, "spin moment of V": 0.14}, "volume_above_measured_percent": -3.6}, {"method": "vdW-DF2", "program": "VASP 6.6.1", "values": {"magnetic order": "ferromagnetic", "net spin moment": 5.0, "spin moment of V": 1.12}, "volume_above_measured_percent": 11.1}, {"method": "vdW-DF3-opt2", "program": "VASP 6.6.1", "qualified_as": {"magnetic order": "undecided"}, "values": {"magnetic order": "ferromagnetic", "net spin moment": 0.73, "spin moment of V": 0.16}, "volume_above_measured_percent": -2.5}], "meta-GGAs": [{"method": "LAK", "program": "VASP 6.6.1", "qualified_as": {"magnetic order": "undecided"}, "values": {"magnetic order": "ferromagnetic", "net spin moment": 5.0, "spin moment of V": 1.2}, "volume_above_measured_percent": 5.4}, {"method": "MS2", "program": "VASP 6.6.1", "notes": ["In our tests on magnetic metals, MS2's runs in VASP on one structure settled in states up to 0.17 eV per atom apart."], "values": {"magnetic order": "ferromagnetic", "net spin moment": 6.99, "spin moment of V": 1.5}, "volume_above_measured_percent": 5.4}, {"method": "r²SCAN", "program": "our DFT code", "values": {"magnetic order": "ferromagnetic", "net spin moment": 5.0, "spin moment of V": 1.15}, "volume_above_measured_percent": 1.3, "vCPU_hours": 0.99, "longest_run": "Our DFT code, r²SCAN relaxation (26 atoms, 96 k-points, spin-polarised, 11 steps): 70 s on 16 vCPUs (AMD EPYC)"}, {"method": "r²SCAN", "program": "VASP 6.6.1", "values": {"magnetic order": "ferromagnetic", "net spin moment": 5.0, "spin moment of V": 1.15}, "volume_above_measured_percent": 1.4}, {"method": "r²SCAN", "program": "ABINIT 10.8.3", "values": {"magnetic order": "ferromagnetic", "net spin moment": 5.0, "spin moment of V": 1.16}, "volume_above_measured_percent": 1.7}, {"method": "r²SCAN+D3", "program": "our DFT code", "values": {"magnetic order": "ferromagnetic", "net spin moment": 5.0, "spin moment of V": 1.15}, "volume_above_measured_percent": -0.8, "vCPU_hours": 1.2, "longest_run": "Our DFT code, r²SCAN+D3 single point (26 atoms, 216 k-points, spin-polarised): 84 s on 16 vCPUs (Intel Xeon)"}, {"method": "r²SCAN+D4", "program": "our DFT code", "values": {"magnetic order": "ferromagnetic", "net spin moment": 5.0, "spin moment of V": 1.15}, "volume_above_measured_percent": 0.0, "vCPU_hours": 0.95, "longest_run": "Our DFT code, r²SCAN+D4 single point (26 atoms, 216 k-points, spin-polarised): 54 s on 16 vCPUs (Intel Xeon)"}, {"method": "r²SCAN+rVV10", "program": "our DFT code", "values": {"magnetic order": "ferromagnetic", "net spin moment": 5.0, "spin moment of V": 1.15}, "volume_above_measured_percent": -0.1, "vCPU_hours": 0.88, "longest_run": "Our DFT code, r²SCAN+rVV10 relaxation (26 atoms, 36 k-points, spin-polarised, 5 steps): 31 s on 16 vCPUs (Intel Xeon)"}, {"method": "SCAN", "program": "VASP 6.6.1", "values": {"magnetic order": "ferromagnetic", "net spin moment": 5.0, "spin moment of V": 1.15}, "volume_above_measured_percent": 0.7}], "functionals with a Hubbard U": [{"method": "PBE+U", "program": "our DFT code", "values": {"magnetic order": "ferromagnetic", "net spin moment": 7.0, "spin moment of V": 1.69}, "volume_above_measured_percent": 9.5, "vCPU_hours": 4.0, "longest_run": "Our DFT code, PBE+U relaxation (13 atoms, 4×4×4 k-mesh, spin-polarised, 11 steps): 5.1 min on 16 vCPUs (Intel Xeon)"}, {"method": "PBEsol with its own U and V", "program": "our DFT code", "structure_from": "r²SCAN", "calculation": "linear response for U and V", "magnetic_order_of_its_ground_state": "ferromagnetic", "values": {"spin moment of V": 1.78}, "vCPU_hours": 4.2, "longest_run": "Our DFT code, PBEsol+U+V self-consistent Hubbard parameters by DFPT with ground states and bands (13 atoms, 2×2×2 k-mesh, 4-point q-mesh, spin-polarised): 16 min on 16 vCPUs (Intel Xeon)"}], "hybrid functionals": [{"method": "B3LYP", "program": "our DFT code", "values": {"magnetic order": "ferromagnetic", "net spin moment": 7.0, "spin moment of V": 1.7}, "volume_above_measured_percent": 12.4, "vCPU_hours": 61, "longest_run": "Our DFT code, B3LYP relaxation (26 atoms, 32 k-points, spin-polarised, 8 steps): 58 min on 32 vCPUs (AMD EPYC)"}, {"method": "HSE06", "program": "our DFT code", "values": {"magnetic order": "ferromagnetic", "net spin moment": 7.0, "spin moment of V": 1.66}, "volume_above_measured_percent": 5.9, "vCPU_hours": 112, "longest_run": "Our DFT code, HSE06 relaxation (26 atoms, 32 k-points, spin-polarised, 14 steps): 2.6 h on 32 vCPUs (Intel Xeon)"}, {"method": "HSE06+D3", "program": "our DFT code", "values": {"magnetic order": "ferromagnetic", "net spin moment": 7.0, "spin moment of V": 1.6}, "volume_above_measured_percent": -0.3, "vCPU_hours": 84, "longest_run": "Our DFT code, HSE06+D3 relaxation (26 atoms, 32 k-points, spin-polarised, 10 steps): 76 min on 32 vCPUs (AMD EPYC)"}, {"method": "HSEsol", "program": "our DFT code", "values": {"magnetic order": "ferromagnetic", "net spin moment": 7.0, "spin moment of V": 1.59}, "volume_above_measured_percent": 1.4, "vCPU_hours": 110, "longest_run": "Our DFT code, HSEsol relaxation (26 atoms, 32 k-points, spin-polarised, 9 steps): 70 min on 32 vCPUs (AMD EPYC)"}, {"method": "PBE0", "program": "our DFT code", "values": {"magnetic order": "ferromagnetic", "net spin moment": 7.0, "spin moment of V": 1.69}, "volume_above_measured_percent": 7.0, "vCPU_hours": 167, "longest_run": "Our DFT code, PBE0 relaxation (26 atoms, 32 k-points, spin-polarised, 15 steps): 4.3 h on 32 vCPUs (Intel Xeon)"}, {"method": "r²SCAN0", "program": "our DFT code", "qualified_as": {"magnetic order": "undecided"}, "values": {"magnetic order": "ferromagnetic", "net spin moment": 7.0, "spin moment of V": 1.73}, "volume_above_measured_percent": 8.0, "vCPU_hours": 144, "longest_run": "Our DFT code, r²SCAN0 relaxation (26 atoms, 32 k-points, spin-polarised, 17 steps): 3.1 h on 32 vCPUs (AMD EPYC)", "notes_on_the_results": {"notes": ["Its relaxed structure has space group Pmn2_1."]}}, {"method": "r²SCANh", "program": "our DFT code", "values": {"magnetic order": "ferromagnetic", "net spin moment": 7.0, "spin moment of V": 1.63}, "volume_above_measured_percent": 5.2, "vCPU_hours": 93, "longest_run": "Our DFT code, r²SCANh relaxation (26 atoms, 32 k-points, spin-polarised, 12 steps): 98 min on 32 vCPUs (Intel Xeon)"}]}, "without_a_value": [{"methods": ["revTPSS in VASP", "r²SCAN-L in VASP"], "why": "It gave no result. The electrons settled in another state when the bands were calculated."}, {"methods": ["linear response for U and V in r²SCAN"], "why": "It ran, and gave no value of this that we count."}]}